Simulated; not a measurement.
{"series": "A free film of polar orthorhombic (Pca2₁) ZrO2 with (101) faces, 8 layers of cations thick, in a 1×2 cell, at its crystal's own lattice, with n × (OH⁻ added on the polarisation's positive face and H⁺ added on its negative one) in the cell", "what_changes": "the number n", "about": "These values are gathered from the members' own records, and the series may have further members that aren't given here. A pair of members is compared in the methods that have both. The methods disagree on it if two put it in opposite orders, each by more than any stated margin, and it's otherwise too close to tell if one is within that margin. Signs are counted likewise. A percentage is null where the mean size is within the margin. Agreement between methods doesn't show that they're right.", "quantities": [{"quantity": "the film's energy over the compound's usual crystal, against free H2O at 0 K, in meV per cation", "methods_and_checks": ["Single points, in VASP unless another code is named, on r²SCAN+rVV10 structures that the learned potential PET-MAD searched, at 0 K with static nuclei. One-shot HSE06 is HSE06's energy and levels on r²SCAN+rVV10's orbitals, without self-consistency. It hasn't been checked against measurements. A search with twice the effort, from another seed, found a lower form, by over 0.02 J/m², in 3 of 34 films with an ending or moved ions that keep their phase. The largest gain was 0.09 J/m², or 8% of their mean surface energy. The records give the forms so found, but a film with no such start may have missed as much."], "members": [{"member": "n = 1", "note": "Its faces have over 11 μC/cm² of uncancelled charge. The bare film that its change counts from is only metastable, 0.24 J/m² over one that has left the phase, in r²SCAN+rVV10.", "r²SCAN+rVV10": 535.7, "r²SCAN": 485.1, "PBEsol": 464.0, "LDA": 509.9, "one-shot HSE06": 469.3}, {"member": "n = 3", "note": "Its faces have over 11 μC/cm² of uncancelled charge. The bare film that its change counts from is only metastable, 0.24 J/m² over one that has left the phase, in r²SCAN+rVV10.", "r²SCAN+rVV10": 392.9, "r²SCAN": 359.5, "PBEsol": 345.4, "LDA": 365.5, "one-shot HSE06": 372.0}], "agreement": {"margin": 3.0, "all methods": {"on_each_member's_sign": {"agree": 2, "disagree": 0}, "on_each_pair's_order": {"agree": 1, "disagree": 0}}, "r²SCAN against r²SCAN+rVV10": {"on_each_member's_sign": {"agree": 2, "disagree": 0}, "on_each_pair's_order": {"agree": 1, "disagree": 0}, "mean_difference": -42.0, "mean_absolute_difference_as_percent_of_the_mean_size": 9.0, "mean_absolute_difference_in_changes_between_members_as_percent_of_their_mean_size": 12.0}, "PBEsol against r²SCAN+rVV10": {"on_each_member's_sign": {"agree": 2, "disagree": 0}, "on_each_pair's_order": {"agree": 1, "disagree": 0}, "mean_difference": -59.6, "mean_absolute_difference_as_percent_of_the_mean_size": 12.8, "mean_absolute_difference_in_changes_between_members_as_percent_of_their_mean_size": 16.9}, "LDA against r²SCAN+rVV10": {"on_each_member's_sign": {"agree": 2, "disagree": 0}, "on_each_pair's_order": {"agree": 1, "disagree": 0}, "mean_difference": -26.6, "mean_absolute_difference_as_percent_of_the_mean_size": 5.7, "mean_absolute_difference_in_changes_between_members_as_percent_of_their_mean_size": 1.1}, "one-shot HSE06 against r²SCAN+rVV10": {"on_each_member's_sign": {"agree": 2, "disagree": 0}, "on_each_pair's_order": {"agree": 1, "disagree": 0}, "mean_difference": -43.7, "mean_absolute_difference_as_percent_of_the_mean_size": 9.4, "mean_absolute_difference_in_changes_between_members_as_percent_of_their_mean_size": 31.9}}}, {"quantity": "the film's gap, in eV", "methods_and_checks": ["Single points, in VASP unless another code is named, on r²SCAN+rVV10 structures that the learned potential PET-MAD searched, at 0 K with static nuclei. One-shot HSE06 is HSE06's energy and levels on r²SCAN+rVV10's orbitals, without self-consistency. The crystals' ionisation energies in HSE06, one-shot or self-consistent, against 9 from photoemission on oxides and GaN: 7% off on average (our mark is 10%), and 3 are too large in size; the changes between them are 71% off (mark 50%), and 24 of 27 go the right way. This missed our marks. A search with twice the effort, from another seed, found a lower form, by over 0.02 J/m², in 3 of 34 films with an ending or moved ions that keep their phase. The largest gain was 0.09 J/m², or 8% of their mean surface energy. The records give the forms so found, but a film with no such start may have missed as much. With hydrogen on the faces, the levels depend on which of several nearly tied arrangements is lowest. In 33 of our first 94 watered films with several forms, those within 0.1 eV of each other differed by over 0.5 eV in the vacuum's step, and by up to 1.9 eV, or 30% of an ionisation energy. One-shot gaps are wider than self-consistent ones by 10% in TiO2, 32% in CeO2, and within 5% of them in our other compounds that had both."], "members": [{"member": "n = 1", "note": "Its faces have over 11 μC/cm² of uncancelled charge. The bare film that its change counts from is only metastable, 0.24 J/m² over one that has left the phase, in r²SCAN+rVV10.", "r²SCAN+rVV10": 3.19, "one-shot HSE06": 4.34}, {"member": "n = 3", "note": "Its faces have over 11 μC/cm² of uncancelled charge. The bare film that its change counts from is only metastable, 0.24 J/m² over one that has left the phase, in r²SCAN+rVV10.", "r²SCAN+rVV10": 3.61, "one-shot HSE06": 4.74}], "agreement": {"margin": 0.05, "one-shot HSE06 against r²SCAN+rVV10": {"on_each_member's_sign": {"agree": 2, "disagree": 0}, "on_each_pair's_order": {"agree": 1, "disagree": 0}, "mean_difference": 1.14, "mean_absolute_difference_as_percent_of_the_mean_size": 33.5, "mean_absolute_difference_in_changes_between_members_as_percent_of_their_mean_size": 4.8}}}, {"quantity": "the energy of the change from the bare film, against free H2O at 0 K, in eV for each pair of charges", "methods_and_checks": ["Single points, in VASP unless another code is named, on r²SCAN+rVV10 structures that the learned potential PET-MAD searched, at 0 K with static nuclei. One-shot HSE06 is HSE06's energy and levels on r²SCAN+rVV10's orbitals, without self-consistency. It hasn't been checked against measurements. A search with twice the effort, from another seed, found a lower form, by over 0.02 J/m², in 3 of 34 films with an ending or moved ions that keep their phase. The largest gain was 0.09 J/m², or 8% of their mean surface energy. The records give the forms so found, but a film with no such start may have missed as much."], "members": [{"member": "n = 1", "note": "Its faces have over 11 μC/cm² of uncancelled charge. The bare film that its change counts from is only metastable, 0.24 J/m² over one that has left the phase, in r²SCAN+rVV10.", "r²SCAN+rVV10": -3.809, "r²SCAN": -3.674, "PBEsol": -3.34, "LDA": -3.692, "one-shot HSE06": -3.46}, {"member": "n = 3", "note": "Its faces have over 11 μC/cm² of uncancelled charge. The bare film that its change counts from is only metastable, 0.24 J/m² over one that has left the phase, in r²SCAN+rVV10.", "r²SCAN+rVV10": -2.793, "r²SCAN": -2.565, "PBEsol": -2.378, "LDA": -2.771, "one-shot HSE06": -2.19}], "agreement": {"margin": 0.03, "all methods": {"on_each_member's_sign": {"agree": 2, "disagree": 0}, "on_each_pair's_order": {"agree": 1, "disagree": 0}}, "r²SCAN against r²SCAN+rVV10": {"on_each_member's_sign": {"agree": 2, "disagree": 0}, "on_each_pair's_order": {"agree": 1, "disagree": 0}, "mean_difference": 0.182, "mean_absolute_difference_as_percent_of_the_mean_size": 5.5, "mean_absolute_difference_in_changes_between_members_as_percent_of_their_mean_size": 9.2}, "PBEsol against r²SCAN+rVV10": {"on_each_member's_sign": {"agree": 2, "disagree": 0}, "on_each_pair's_order": {"agree": 1, "disagree": 0}, "mean_difference": 0.442, "mean_absolute_difference_as_percent_of_the_mean_size": 13.4, "mean_absolute_difference_in_changes_between_members_as_percent_of_their_mean_size": 5.3}, "LDA against r²SCAN+rVV10": {"on_each_member's_sign": {"agree": 2, "disagree": 0}, "on_each_pair's_order": {"agree": 1, "disagree": 0}, "mean_difference": 0.0695, "mean_absolute_difference_as_percent_of_the_mean_size": 2.1, "mean_absolute_difference_in_changes_between_members_as_percent_of_their_mean_size": 9.4}, "one-shot HSE06 against r²SCAN+rVV10": {"on_each_member's_sign": {"agree": 2, "disagree": 0}, "on_each_pair's_order": {"agree": 1, "disagree": 0}, "mean_difference": 0.476, "mean_absolute_difference_as_percent_of_the_mean_size": 14.4, "mean_absolute_difference_in_changes_between_members_as_percent_of_their_mean_size": 25.0}}}, {"quantity": "the vacuum's level beside the polarisation's negative face, over that beside its positive one, in eV", "methods_and_checks": ["Single points, in VASP unless another code is named, on r²SCAN+rVV10 structures that the learned potential PET-MAD searched, at 0 K with static nuclei. One-shot HSE06 is HSE06's energy and levels on r²SCAN+rVV10's orbitals, without self-consistency. It hasn't been checked against measurements. A search with twice the effort, from another seed, found a lower form, by over 0.02 J/m², in 3 of 34 films with an ending or moved ions that keep their phase. The largest gain was 0.09 J/m², or 8% of their mean surface energy. The records give the forms so found, but a film with no such start may have missed as much. With hydrogen on the faces, the levels depend on which of several nearly tied arrangements is lowest. In 33 of our first 94 watered films with several forms, those within 0.1 eV of each other differed by over 0.5 eV in the vacuum's step, and by up to 1.9 eV, or 30% of an ionisation energy."], "members": [{"member": "n = 1", "note": "Its faces have over 11 μC/cm² of uncancelled charge. The bare film that its change counts from is only metastable, 0.24 J/m² over one that has left the phase, in r²SCAN+rVV10.", "r²SCAN+rVV10": 0.83, "r²SCAN": 0.84, "PBEsol": 0.77, "LDA": 0.79}, {"member": "n = 3", "note": "Its faces have over 11 μC/cm² of uncancelled charge. The bare film that its change counts from is only metastable, 0.24 J/m² over one that has left the phase, in r²SCAN+rVV10.", "r²SCAN+rVV10": -0.9, "r²SCAN": -0.9, "PBEsol": -0.83, "LDA": -0.82}], "agreement": {"margin": 0.05, "all methods": {"on_each_member's_sign": {"agree": 2, "disagree": 0}, "on_each_pair's_order": {"agree": 1, "disagree": 0}}, "r²SCAN against r²SCAN+rVV10": {"on_each_member's_sign": {"agree": 2, "disagree": 0}, "on_each_pair's_order": {"agree": 1, "disagree": 0}, "mean_difference": 0.005, "mean_absolute_difference_as_percent_of_the_mean_size": 0.6, "mean_absolute_difference_in_changes_between_members_as_percent_of_their_mean_size": 0.6}, "PBEsol against r²SCAN+rVV10": {"on_each_member's_sign": {"agree": 2, "disagree": 0}, "on_each_pair's_order": {"agree": 1, "disagree": 0}, "mean_difference": 0.005, "mean_absolute_difference_as_percent_of_the_mean_size": 7.5, "mean_absolute_difference_in_changes_between_members_as_percent_of_their_mean_size": 7.5}, "LDA against r²SCAN+rVV10": {"on_each_member's_sign": {"agree": 2, "disagree": 0}, "on_each_pair's_order": {"agree": 1, "disagree": 0}, "mean_difference": 0.02, "mean_absolute_difference_as_percent_of_the_mean_size": 6.9, "mean_absolute_difference_in_changes_between_members_as_percent_of_their_mean_size": 6.9}}}, {"quantity": "the polar shift in the film's middle, as a percentage of the crystal's", "methods_and_checks": ["Single points, in VASP unless another code is named, on r²SCAN+rVV10 structures that the learned potential PET-MAD searched, at 0 K with static nuclei. One-shot HSE06 is HSE06's energy and levels on r²SCAN+rVV10's orbitals, without self-consistency. It hasn't been checked against measurements. A search with twice the effort, from another seed, found a lower form, by over 0.02 J/m², in 3 of 34 films with an ending or moved ions that keep their phase. The largest gain was 0.09 J/m², or 8% of their mean surface energy. The records give the forms so found, but a film with no such start may have missed as much. With hydrogen on the faces, the levels depend on which of several nearly tied arrangements is lowest. In 33 of our first 94 watered films with several forms, those within 0.1 eV of each other differed by over 0.5 eV in the vacuum's step, and by up to 1.9 eV, or 30% of an ionisation energy."], "members": [{"member": "n = 1", "note": "Its faces have over 11 μC/cm² of uncancelled charge. The bare film that its change counts from is only metastable, 0.24 J/m² over one that has left the phase, in r²SCAN+rVV10.", "r²SCAN+rVV10": 82.0}, {"member": "n = 3", "note": "Its faces have over 11 μC/cm² of uncancelled charge. The bare film that its change counts from is only metastable, 0.24 J/m² over one that has left the phase, in r²SCAN+rVV10.", "r²SCAN+rVV10": 141.0}]}]}